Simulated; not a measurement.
{"formula": "Mg5Se4S", "space_group": "Immm", "property": "point defect", "of": {"defect": "F on S's site"}, "method": {"name": "r²SCAN supercell at one k-point, searched from several starting structures in PBEsol, corrected for its size, and set against HSE06's band edges", "program": "VASP 6.6.1, with our DFT code for the band edges and the permittivity, and pydefect 0.10.1 for the correction"}, "notes": ["Charges from +1 to −1 were calculated, in a supercell of 60 atoms whose images lie 11.5 Å apart. There, at one mean-value k-point, away from Γ, VASP relaxed twelve defect structures with PBEsol, and then, with r²SCAN, the best at each charge that the defect held. A relaxation stops, often at its first step in the second functional, once it is predicted to gain under 4 meV more in the first or 8 meV in the second, and that gain is counted. One that runs out of steps may have up to 50 meV left. The size correction (after Kumagai and Oba) uses a static permittivity of 16.7 to 18.6 by axis.", "Aligned by the mean electrostatic potential, HSE06's valence-band top lies 0.33 eV below r²SCAN's, and its conduction-band bottom 0.10 eV below r²SCAN's, whose gap is 2.47 eV with the supercell's settings. Unless it is said below, a deep level stays put while those edges move, so its depth changes by that edge's shift.", "The remaining notes are on the crystal's structure and ground state.", "The gap in r²SCAN is typically 20 to 30% too narrow, by our tests."], "caution": "Some of these results are doubtful; see the notes after them.", "values": {"host_band_gap_eV": 2.69, "stable_charges": [1, 0], "further_charges_may_be_stable": true, "transition_levels": [{"charges": "+1/0", "above_valence_band_eV": null, "below_conduction_band_eV": null}], "formation_energy_with_fermi_level_at_valence_band_top_eV": {"+1": -1.08, "0": null, "-1": 4.8}, "formation_energy_with_fermi_level_in_mid_gap_eV": 0.27, "growth_for_these_energies": {"favours_the_defect": "most", "chemical_potentials_from_elements_at_0_K_eV": {"F": -5.75, "S": -3.35}, "in_equilibrium_with": ["the phases into which the crystal would decompose, in its place", "elemental Mg", "solid MgS from the Materials Project", "solid MgF₂ from the Materials Project"]}}, "structure": {"cell": {"a": 3.83, "b": 5.422, "c": 19.167}, "sites": [["Mg", "2a", 0, 0, 0], ["Mg", "4i", 0, 0, 0.2016], ["Mg", "4i", 0, 0, 0.4055], ["Se", "4j", 0.5, 0, 0.0991], ["Se", "4j", 0.5, 0, 0.302], ["S", "2d", 0.5, 0, 0.5]], "relaxed_in": "r²SCAN", "starting_structure": "a calculated one from the Alexandria database"}, "ground_state": {"method": "r²SCAN", "program": "our DFT code", "energy_above_hull_meV_per_atom": 17, "magnetic_order": "none"}, "notes_on_the_results": {"notes": ["The level (+1/0) isn't settled: at a charge of 0, the search for a trapped electron found only one that has at most a quarter of its orbital on any one atom, and whose depth this method can't give. It isn't known whether the defect can turn negative.", "At a charge of +1, it has 3 Mg at 2.06 to 2.51 Å, where S had 6 Mg at 2.64 to 2.71 Å (of which 3 Mg are now 3.43 to 3.53 Å away), and lies 0.8 Å off the site.", "At a charge of −1 it or the atoms near it can rearrange, but the best such structure that was found misses being stable by 0.51 eV where it comes nearest: it has 3 Mg at 2.03 to 2.08 Å, where S had 6 Mg at 2.64 to 2.71 Å (of which 3 Mg are now 3.24 to 3.38 Å away), and lies 1.2 Å off the site.", "These energies put the crystal 17 meV per atom above its competing phases of other formulas, which is within the functional's error, so it is taken as level with them, which narrows the chemical potentials' range or fixes them.", "These further numbers aren't settled. A state at a charge of 0 isn't counted, since a carrier might trap itself more deeply. If it is counted, then by r²SCAN's own states, at +1, 0 and −1, (+1/0) lies 0.21 eV inside the conduction band. At a charge of 0 the search for a trapped electron found one that is bound by 0.02 eV, but only 13% of it lies on its leading atom. The distortion that traps the electron costs 1.27 eV, so that its light would peak at 1.40 eV.", "These numbers aren't settled, and are only for information. With the Fermi level at the valence-band top, the formation energy came out at 1.60 eV or less at a charge of 0. A bound isn't a run's energy, but that of the next charge with a weakly bound carrier added.", "F₂ is taken as no richer than at 1000 K and 1 bar, and all else is at 0 K. With the Fermi level less than 1.08 eV above the valence-band top its energy is below zero, so it would form until it had pushed the Fermi level back.", "Only the nearest neighbours are listed, so longer bonds may be left out. HSE06 often makes so wide a gap too narrow, by a few tenths of an eV or, in the widest, by over 2 eV, so levels may lie further from one edge or both than is given, and one just inside the true gap may be missed. The edges' error also passes into the formation energies of charged states, and of those with a shallow or localised carrier."], "on_the_method": {"known_error": "Twenty donors' levels were 0.15 eV from measured ones on average, but the seven deeper than 0.1 eV were 0.4 off and the worst 1.4; formation energies were 0.5 eV off for Schottky and Frenkel pairs, nearly all in halides, and a like calculation of neutral oxygen vacancies was 0.8 eV off."}}, "run_times": {"this_property": ["Our DFT code, r²SCAN single point (10 atoms, 48 k-points): 8 s on 4 vCPUs (AMD EPYC).", "Our DFT code, HSE06 single point with band energies (10 atoms, 64 k-points, bands at 1 k-point): 61 s on 16 vCPUs (AMD EPYC).", "Our DFT code, r²SCAN single point with band energies (10 atoms, 144 k-points, bands at 4 k-points): 11 s on 4 vCPUs (AMD EPYC).", "Our DFT code, r²SCAN DFPT Γ-point phonons, permittivity and Born charges with their ground state (10 atoms, 80 k-points, further k-points of its own for the field's response): 34 s on 16 vCPUs (AMD EPYC).", "pydefect, finite-size charge corrections, 13 runs: 2 to 3 s each on 4 vCPUs (AMD EPYC), summing to 33 s.", "Its runs, timed or not, include those on the perfect crystal, and any on an element, but not those behind its hull of competing phases."]}}